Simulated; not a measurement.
{"formula": "SnS2", "space_group": "P-3m1", "property": "self-trapping of a carrier as a small polaron", "of": {"carrier": "electron"}, "method": {"name": "r²SCAN+rVV10 supercell at one k-point, searched from several distortions in PBEsol, with the carrier's self-interaction avoided by taking its energy from an orbital of the distorted, neutral cell and its forces from a run with a twentieth of it, and corrected for the cell's size", "program": "VASP 6.6.1, with our DFT code for the permittivities, and pydefect 0.10.1 for the correction", "known_error": "In 34 cases in oxides and halides, of which only three were free holes, it agreed with measurement on whether a carrier traps itself."}, "notes": ["A starting distortion around a single atom was calculated for Sn, and for no other element.", "The values leave out spin–orbit coupling.", "The remaining notes are on the crystal's structure and ground state.", "The gap in r²SCAN+rVV10 is typically 20 to 30% too narrow, by our tests."], "values": {"trapping_energy_eV": 0.0}, "structure": {"cell": {"a": 3.661, "c": 5.965}, "sites": [["Sn", "1a", 0, 0, 0], ["S", "2d", "1/3", "2/3", 0.2455]], "relaxed_in": "r²SCAN+rVV10", "starting_structure": "a measured one from the Crystallography Open Database"}, "ground_state": {"method": "r²SCAN+rVV10", "program": "our DFT code", "energy_above_hull_meV_per_atom": 0, "magnetic_order": "none"}, "notes_on_the_results": {"notes": ["The supercell has 54 atoms, and its images lie 11.0 Å apart. In that cell, at one mean-value k-point, away from Γ, VASP relaxed two starting distortions with PBEsol, and then with r²SCAN+rVV10 the lowest that stayed localised and the likeliest that didn't. In r²SCAN+rVV10, at that k-point, the undistorted cell's lowest empty orbital is 53% on Sn and 47% on S, counting only what lies within spheres about the atoms, which would miss much of it if it is s-like.", "No self-trapped electron was found. Held on a single Sn (one with 6 S neighbours), it costs 0.19 eV more than a free electron at the conduction-band bottom, and is on the verge of spreading out. So the trapping energy is given as 0. A large polaron, wider than the cell, isn't ruled out."]}, "run_times": {"this_property": ["Our DFT code, r²SCAN single point, 2 runs (3 atoms): 3 s (196 k-points) and 4 s (700 k-points) on 4 vCPUs.", "Our DFT code, r²SCAN single point with band energies, 3 runs (3 atoms, 196 k-points): from 3 s (bands at 32 k-points) to 5 s (bands at 127 k-points) on 4 vCPUs, summing to 11 s.", "Our DFT code, r²SCAN DFPT Γ-point phonons, permittivity and Born charges with their ground state (3 atoms, 243 k-points, further k-points of its own for the field's response): 20 s on 4 vCPUs (AMD EPYC).", "pydefect, finite-size charge corrections, 4 runs: 2 to 4 s each on 4 vCPUs (AMD EPYC), summing to 12 s."]}}